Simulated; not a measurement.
{"formula": "Sc5HfIn6", "space_group": "Immm", "property": "relaxed structure and formation energy", "method": {"name": "r²SCAN", "program": "dft", "known_error": "On alloys and other crystals with few anions or none in our tests, it missed measured formation enthalpies by 0.05 eV per atom and volumes by 1.5% on average. Its competing phases and elements may have used any of our builds. Put on one zero, their energies agreed within 0.13 meV per atom in nine of ten, but about one magnetic run in fifty ended in another state."}, "notes": ["A learned potential took the relaxation's first steps, and DFT finished it. No distortion of lower symmetry was looked for, except any that an order of spins or orbitals brings, so the crystal may be unstable against one.", "The values with spin–orbit coupling rest on a further run, with no atom moved and the spins started along c. All the others leave it out.", "The hull is built from a list of measured and predicted phases of these elements, in the same method. Most of those were relaxed by a learned potential and then loosely by DFT, which in a few left the potential's cell as it was.", "In our tests the cohesive energies of 22 transition metals missed by 0.4 eV per atom on average, and a compound carries its elements' errors in proportion.", "The states at the Fermi level are averaged over about 0.1 eV.", "A label such as Sc1 counts that element's sites, in the structure's order.", "The formation energy is relative to hcp Sc (ferromagnetic in r²SCAN, unlike the real metal; the moments lower that metal by about 40 meV per Sc atom), hcp Hf and tetragonal In.", "Our list of phases has no other structure of this formula, so none was compared.", "r²SCAN can give a metal moments that are too large, or that the real one lacks, and can choose the wrong order."], "caution": "Some of these results are doubtful; see the notes after them.", "values": {"formation_energy_eV_per_atom": -0.495, "energy_above_hull_meV_per_atom": 11, "cohesive_energy_eV_per_atom": 3.9, "band_gap_eV": 0.0, "states_at_fermi_level_per_eV_per_atom": 0.52, "unenhanced_sommerfeld_coefficient_mJ_per_K2_per_mol_of_atoms": 1.23, "density_g_per_cm3": 6.84, "volume_Å3_per_atom": 22.1, "magnetic_order": "antiferromagnetic", "kind_of_order_is_decided_in_this_method": false, "net_moment_μB_per_formula_unit": 0.0, "formation_energy_with_spin_orbit_eV_per_atom": -0.5, "band_gap_with_spin_orbit_eV": 0.0, "states_at_fermi_level_with_spin_orbit_per_eV_per_atom": 0.52, "dimensions_of_bonding": 3, "is_polar": false, "nearest_neighbours_Å": {"Sc–In": 3.13, "Hf–In": 3.14}, "neighbours": {"Sc1": "8 In at 3.13 Å and 4 Sc at 3.18 Å [cuboctahedron]", "Sc2": "8 In (2 at 3.13, 4 at 3.15 and 2 at 3.16 Å), 2 Hf at 3.15 Å and 2 Sc at 3.18 Å [cuboctahedron]", "Sc3": "8 In at 3.14 Å and 4 Sc at 3.18 Å [cuboctahedron]", "Hf": "8 In (4 at 3.14 and 4 at 3.15 Å) and 4 Sc at 3.15 Å [cuboctahedron]", "In1": "6 Sc (4 at 3.13 and 2 at 3.14 Å), 2 Hf at 3.15 Å and 4 In at 3.16 Å [cuboctahedron]", "In2": "7 Sc at 3.13 to 3.16 Å, 1 Hf at 3.14 Å and 4 In (2 at 3.16 and 2 at 3.18 Å) [cuboctahedron]"}, "lowest_mixture_of_other_formulas": [{"formula": "ScIn", "space_group": "P4/mmm", "share_of_atoms": 0.833, "formation_energy_eV_per_atom": -0.556, "structure_is_from": "the Materials Project"}, {"formula": "HfIn", "space_group": "P4/mmm", "share_of_atoms": 0.167, "formation_energy_eV_per_atom": -0.257, "structure_is_by_analogy": true}], "energy_above_that_mixture_meV_per_atom": 11}, "structure": {"cell": {"a": 4.483, "b": 8.806, "c": 13.436}, "sites": [["Sc", "2a", 0, 0, 0], ["Sc", "4i", 0, 0, 0.3354], ["Sc", "4j", 0.5, 0, 0.1676], ["Hf", "2d", 0.5, 0, 0.5], ["In", "4h", 0, 0.2512, 0.5], ["In", "8l", 0, 0.2493, 0.1663]], "relaxed_in": "r²SCAN", "before_relaxation": {"source": "a calculated one from the Alexandria database", "space_group": "Immm", "cell": {"a": 4.527, "b": 8.719, "c": 13.561}, "sites": [["Sc", "2a", 0, 0, 0], ["Sc", "4i", 0, 0, 0.3353], ["Sc", "4j", 0.5, 0, 0.1673], ["Hf", "2d", 0.5, 0, 0.5], ["In", "4h", 0, 0.2501, 0.5], ["In", "8l", 0, 0.2499, 0.1664]]}}, "notes_on_the_results": {"notes": ["The magnetic order is undecided, since the lowest states are too close to rank with confidence."]}, "run_times": {"relaxation_and_ground_state": ["The learned potential PET-MAD, first guess at the structure, which DFT may not use (12 atoms): 14 s on 4 vCPUs (Intel Xeon).", "r²SCAN single point, 2 runs (12 atoms): 15 s (189 k-points, light settings) and 18 s (45 k-points, spin-polarised) on 4 vCPUs (AMD EPYC).", "r²SCAN single point, 31 runs (spin-polarised): from 10 s (12 atoms, 192 k-points, light settings) to 2.3 min (48 atoms, 48 k-points, light settings) on 16 vCPUs (AMD EPYC), summing to 16 min.", "r²SCAN relaxation, 3 runs (spin-polarised): from 18 s (12 atoms, 144 k-points, 5 steps) to 46 s (24 atoms, 162 k-points, 4 steps) on 16 vCPUs (AMD EPYC), summing to 92 s.", "r²SCAN single point (12 atoms, 189 k-points, spin-polarised, light settings): 72 s on 16 vCPUs (AMD EPYC).", "r²SCAN single point with band energies (24 atoms, 162 k-points, bands at 87 k-points, spin-polarised): 98 s on 16 vCPUs (AMD EPYC).", "r²SCAN single point with density of states (24 atoms, 48 k-points, 384-point k-mesh for the density of states, spin-polarised): 43 s on 16 vCPUs (AMD EPYC).", "r²SCAN+SOC single point with density of states (24 atoms, 48 k-points, 384-point k-mesh for the density of states): 3.5 min on 16 vCPUs (AMD EPYC).", "Together these used 6.7 vCPU-hours."]}}